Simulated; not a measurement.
{"title": "The residual resistivity of amorphous Rh20Al80", "composition, at.%": {"Rh": 20.0, "Al": 80.0}, "series": ["The residual resistivity of amorphous Rh–Al"], "method": "The Kubo–Greenwood formula, summed by our own script on the levels and velocities of plane-wave PAW DFT in VASP 6.6.1, in r²SCAN, PBEsol and LDA, all on structures that PBEsol relaxed at 400 eV on 2×2×2 k-points. Each method has one self-consistent run on each cell, on 8 other inequivalent k-points, at 400 eV, with a Gaussian smearing of 0.1 eV and the PBE PAW datasets Al and Rh. The runs have no spin, and no moments were tried. A periodic cell conducts perfectly by itself, so each one's conductivity, as a mean over directions, was summed with an added scattering rate η of 0.1 to 0.5 eV (a Lorentzian's half width), and fitted to 1/(ρ + aη) + cη. The result is the cells' mean ρ, and the extrapolation is our own. The atoms are at rest, so it leaves out phonons, as well as grain boundaries, surfaces, spin–orbit coupling and localisation beyond the cell.", "structures found by": "Three glasses of 140 atoms in a cube were quenched on the learned potential PET-MAD-XS, which has no spin, with every mass set to 40 u. Each random packing was held at 3200 K for 4 ps, cooled to 960 K at a fixed volume, in 20 ps, and then further at zero pressure. The learned potential PET-MAD relaxed its atoms, and PBEsol then relaxed those and its volume. That is a far faster quench than any real one, and a deposited film may be less dense, differently ordered, partly crystalline or of several phases.", "our tests": "We haven't tested the size of the glass's cell, or the speed of its quench.", "lab check": "This method missed its lab check on glasses. r²SCAN (or PBEsol, for one with moments) was off by a factor of 1.5 on average, where our limit for passing is 1.35, against the measured resistivities of 14 amorphous alloys of transition metals with Si, Al or N. It was too low for 12 of them, and sevenfold too low for the richest in Si. It also put two of Ti with Si in the wrong order, among three pairs that differ only in composition. All were of two elements, only one had N, and none had Cu, Ru, Rh, Ir, B, C, O or two transition metals.", "results": {"r²SCAN": {"the residual resistivity, in µΩ·cm": 137, "the same from each cell alone, µΩ·cm": [145, 129, 138], "the same from η of 0.2 to 0.6 eV, µΩ·cm": 139, "states at the Fermi level, per eV and atom": 0.28}, "PBEsol": {"the residual resistivity, in µΩ·cm": 129, "the same from each cell alone, µΩ·cm": [135, 122, 129], "the same from η of 0.2 to 0.6 eV, µΩ·cm": 130, "states at the Fermi level, per eV and atom": 0.3}, "LDA": {"the residual resistivity, in µΩ·cm": 128, "the same from each cell alone, µΩ·cm": [134, 121, 127], "the same from η of 0.2 to 0.6 eV, µΩ·cm": 129, "states at the Fermi level, per eV and atom": 0.3}}, "the methods' range, as % of their mean": 7, "each element's rough share of the states at the Fermi level within the atoms' spheres, in r²SCAN, %": {"Rh": 59, "Al": 41}, "the relaxed cells, in PBEsol": {"density, g/cm³": 4.4, "shortest and typical distance from an atom of the first element to the nearest of the second, Å": {"Rh–Rh": [2.81, 3.36], "Rh–Al": [2.37, 2.46], "Al–Al": [2.51, 2.66]}}, "the first cell": {"vectors, Å": [[13.057, 0.0, 0.0], [0.0, 13.057, 0.0], [0.0, 0.0, 13.057]], "atoms, Å": [["Al", 4.5, 6.44, 12.42], ["Al", 5.54, 0.59, 11.02], ["Al", 4.42, 7.3, 3.45], ["Al", 9.12, 13.0, 4.99], ["Al", 11.41, 6.11, 2.72], ["Al", 8.71, 2.58, 7.88], ["Al", 7.78, 6.26, 10.82], ["Al", 2.68, 6.73, 7.99], ["Al", 12.29, 8.29, 0.99], ["Al", 4.7, 3.71, 9.39], ["Al", 0.24, 8.08, 7.07], ["Al", 7.07, 11.11, 10.98], ["Al", 2.44, 7.97, 10.47], ["Al", 6.75, 10.61, 2.58], ["Al", 1.62, 4.15, 5.51], ["Al", 4.28, 11.73, 6.37], ["Al", 3.02, 12.69, 9.57], ["Al", 8.84, 5.04, 6.41], ["Al", 13.01, 3.04, 7.27], ["Al", 9.34, 7.85, 6.77], ["Al", 9.12, 2.65, 10.61], ["Al", 0.42, 1.97, 4.84], ["Al", 0.93, 1.5, 9.45], ["Al", 5.52, 1.21, 5.31], ["Al", 12.0, 10.5, 7.61], ["Al", 10.59, 2.53, 5.78], ["Al", 6.48, 9.83, 7.02], ["Al", 0.63, 12.47, 5.29], ["Al", 12.35, 12.43, 1.28], ["Al", 11.72, 3.19, 3.08], ["Al", 10.31, 10.82, 10.05], ["Al", 0.96, 5.66, 3.33], ["Al", 4.15, 10.05, 2.3], ["Al", 1.68, 11.41, 12.12], ["Al", 8.17, 10.75, 0.19], ["Al", 12.22, 7.35, 11.48], ["Al", 8.14, 2.21, 0.6], ["Al", 2.79, 9.28, 6.08], ["Al", 9.07, 10.5, 6.48], ["Al", 2.63, 11.14, 4.2], ["Al", 12.92, 0.6, 11.86], ["Al", 4.68, 12.71, 3.22], ["Al", 10.31, 5.25, 10.67], ["Al", 3.96, 12.46, 0.56], ["Al", 1.41, 10.41, 1.57], ["Al", 3.81, 9.51, 8.48], ["Al", 11.02, 4.62, 8.09], ["Al", 5.13, 6.99, 9.79], ["Al", 6.19, 3.33, 6.83], ["Al", 10.83, 3.19, 12.87], ["Al", 11.54, 0.4, 3.71], ["Al", 9.39, 7.0, 4.25], ["Al", 11.76, 5.67, 5.51], ["Al", 6.09, 4.55, 0.87], ["Al", 2.0, 6.81, 5.39], ["Al", 0.04, 8.07, 3.83], ["Al", 6.58, 3.4, 11.52], ["Al", 9.1, 12.59, 2.06], ["Al", 1.62, 6.17, 12.26], ["Al", 8.61, 8.57, 1.98], ["Al", 9.07, 2.08, 3.24], ["Al", 7.43, 3.97, 4.17], ["Al", 1.69, 11.14, 7.62], ["Al", 0.19, 4.79, 1.06], ["Al", 2.14, 0.98, 7.19], ["Al", 12.98, 9.17, 9.78], ["Al", 12.48, 0.25, 7.43], ["Al", 7.03, 6.55, 2.79], ["Al", 6.52, 8.53, 11.69], ["Al", 4.74, 7.72, 6.41], ["Al", 5.87, 2.33, 2.52], ["Al", 7.18, 4.72, 8.84], ["Al", 9.03, 4.6, 1.91], ["Al", 2.05, 7.51, 1.46], ["Al", 5.62, 11.76, 8.75], ["Al", 4.74, 1.22, 8.2], ["Al", 3.25, 4.93, 1.8], ["Al", 0.05, 11.89, 9.75], ["Al", 9.9, 12.84, 7.69], ["Al", 0.58, 5.71, 9.71], ["Al", 11.44, 7.29, 8.73], ["Al", 9.44, 10.51, 3.81], ["Al", 5.72, 8.13, 1.12], ["Al", 12.04, 10.49, 12.14], ["Al", 10.66, 6.05, 0.17], ["Al", 10.96, 0.44, 10.19], ["Al", 3.08, 2.23, 1.23], ["Al", 6.95, 7.27, 7.93], ["Al", 4.05, 5.07, 5.39], ["Al", 11.18, 9.04, 5.41], ["Al", 8.11, 0.25, 10.09], ["Al", 9.67, 8.67, 12.16], ["Al", 3.52, 9.07, 12.8], ["Al", 9.75, 0.08, 12.51], ["Al", 2.28, 3.99, 8.26], ["Al", 2.96, 1.31, 11.71], ["Al", 6.5, 5.99, 5.5], ["Al", 10.54, 10.4, 1.25], ["Al", 7.91, 6.72, 0.28], ["Al", 6.75, 11.52, 5.07], ["Al", 12.0, 2.96, 10.41], ["Al", 8.61, 8.76, 9.56], ["Al", 3.58, 2.83, 3.97], ["Al", 3.93, 3.88, 12.26], ["Al", 7.29, 8.64, 4.71], ["Al", 1.57, 3.54, 11.07], ["Al", 4.44, 10.72, 10.95], ["Al", 12.35, 10.73, 3.42], ["Al", 7.23, 0.33, 7.37], ["Al", 0.04, 2.05, 1.12], ["Al", 1.68, 0.56, 2.92], ["Al", 6.57, 12.91, 0.91], ["Rh", 2.36, 8.76, 3.58], ["Rh", 5.6, 10.48, 0.18], ["Rh", 11.15, 11.71, 5.6], ["Rh", 8.03, 2.06, 5.58], ["Rh", 1.6, 0.24, 0.51], ["Rh", 6.76, 2.27, 9.36], ["Rh", 8.62, 4.48, 12.52], ["Rh", 1.33, 3.31, 2.85], ["Rh", 3.16, 5.54, 10.28], ["Rh", 7.11, 0.23, 3.43], ["Rh", 0.38, 5.58, 7.28], ["Rh", 6.1, 9.33, 9.37], ["Rh", 3.75, 2.84, 6.57], ["Rh", 10.68, 1.37, 1.48], ["Rh", 5.37, 1.91, 0.1], ["Rh", 4.99, 9.66, 4.74], ["Rh", 9.18, 6.33, 8.68], ["Rh", 10.88, 8.61, 2.95], ["Rh", 1.04, 8.89, 12.48], ["Rh", 5.34, 4.88, 3.29], ["Rh", 2.08, 10.38, 10.03], ["Rh", 11.03, 2.08, 8.34], ["Rh", 5.0, 5.53, 7.65], ["Rh", 9.96, 4.5, 4.2], ["Rh", 0.51, 10.01, 5.57], ["Rh", 12.55, 4.85, 11.82], ["Rh", 3.05, 0.44, 4.96], ["Rh", 8.16, 11.25, 8.66]]}, "run_times": ["melting and quenching, on the learned potential PET-MAD-XS, 3 runs (140 atoms): 1,036 to 1,178 s each on 4 vCPUs (AMD EPYC, Intel Xeon).", "relaxations with the learned potential PET-MAD, and not DFT, 3 runs (140 atoms): 33 to 95 s each on 4 vCPUs (AMD EPYC, Intel Xeon).", "PBEsol relaxation, in VASP, 3 runs (140 atoms): 510 to 771 s each on 32 vCPUs (AMD EPYC).", "r²SCAN single point with optical matrix elements, in VASP, 3 runs (140 atoms): 409 to 592 s each on 32 vCPUs (AMD EPYC).", "PBEsol single point with optical matrix elements, in VASP, 3 runs (140 atoms): 271 to 496 s each on 32 vCPUs (AMD EPYC).", "LDA single point with optical matrix elements, in VASP, 3 runs (140 atoms): 284 to 468 s each on 32 vCPUs (AMD EPYC)."]}